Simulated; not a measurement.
{"formula": "Ti3IrPd2", "space_group": "P4/mmm", "property": "relaxed structure and formation energy", "method": {"name": "r²SCAN", "program": "our DFT code", "known_error": "On alloys and other crystals with few anions or none in our tests, it missed measured formation enthalpies by 0.05 eV per atom and volumes by 1.5% on average. Its competing phases and elements may have used any of our builds. Put on one zero, their energies agreed within 0.13 meV per atom in nine of ten, but about one magnetic run in fifty ended in another state."}, "notes": ["A learned potential took the relaxation's first steps, and DFT finished it. No distortion of lower symmetry was looked for, except any that an order of spins or orbitals brings, so the crystal may be unstable against one.", "The values with spin–orbit coupling rest on a further run, with no atom moved and the spins started along c. All the others leave it out.", "The hull is built from a list of measured and predicted phases of these elements, in the same method. Most of those were relaxed by a learned potential and then loosely by DFT, which in a few left the potential's cell as it was.", "In our tests the cohesive energies of 22 transition metals missed by 0.4 eV per atom on average, and a compound carries its elements' errors in proportion.", "The states at the Fermi level are averaged over about 0.1 eV.", "A label such as Ti1 counts that element's sites, in the structure's order.", "The formation energy is relative to ω-Ti (lower in r²SCAN than its usual form), fcc Ir and fcc Pd (ferromagnetic in r²SCAN, unlike the real metal; the moments lower that metal by about 10 meV per Pd atom).", "Our list of phases has no other structure of this formula, so none was compared.", "r²SCAN can give a metal moments that are too large, or that the real one lacks, and can choose the wrong order."], "caution": "Some of these results are doubtful; see the notes after them.", "structure": {"cell": {"a": 2.868, "c": 11.171}, "sites": [["Ti", "1a", 0, 0, 0], ["Ti", "2g", 0, 0, 0.3423], ["Ir", "1d", 0.5, 0.5, 0.5], ["Pd", "2h", 0.5, 0.5, 0.1697]], "relaxed_in": "r²SCAN", "before_relaxation": {"source": "a calculated one from the Alexandria database", "space_group": "P4/mmm", "cell": {"a": 2.874, "c": 11.256}, "sites": [["Ti", "1a", 0, 0, 0], ["Ti", "2g", 0, 0, 0.3423], ["Ir", "1d", 0.5, 0.5, 0.5], ["Pd", "2h", 0.5, 0.5, 0.1693]]}}, "values": {"formation_energy_eV_per_atom": -0.677, "energy_above_hull_meV_per_atom": 38, "cohesive_energy_eV_per_atom": 5.57, "band_gap_eV": 0.0, "states_at_fermi_level_per_eV_per_atom": 0.92, "unenhanced_sommerfeld_coefficient_mJ_per_K2_per_mol_of_atoms": 2.17, "density_g_per_cm3": 9.92, "volume_Å3_per_atom": 15.31, "magnetic_order": "antiferromagnetic", "kind_of_order_is_decided_in_this_method": false, "net_moment_μB_per_formula_unit": 0.0, "formation_energy_with_spin_orbit_eV_per_atom": -0.676, "band_gap_with_spin_orbit_eV": 0.0, "states_at_fermi_level_with_spin_orbit_per_eV_per_atom": 0.91, "dimensions_of_bonding": 3, "is_polar": false, "nearest_neighbours_Å": {"Ti–Ir": 2.69, "Ti–Pd": 2.78}, "neighbours": {"Ti1": "8 Pd at 2.78 Å and 4 Ti at 2.87 Å [cuboctahedron]", "Ti2": "4 Ir at 2.69 Å, 4 Pd at 2.80 Å and 4 Ti at 2.87 Å [cuboctahedron]", "Ir": "8 Ti at 2.69 Å and 4 Ir at 2.87 Å [cuboctahedron]", "Pd": "8 Ti (4 at 2.78 and 4 at 2.80 Å) and 4 Pd at 2.87 Å [cuboctahedron]"}, "shortest_distances_of_other_pairs_Å": {"Ir–Pd": 3.69}, "lowest_mixture_of_other_formulas": [{"formula": "Ti2Ir", "space_group": "I4/mmm", "share_of_atoms": 0.5, "formation_energy_eV_per_atom": -0.781, "structure_is_by_analogy": true}, {"formula": "TiPd2", "space_group": "Immm", "share_of_atoms": 0.5, "formation_energy_eV_per_atom": -0.649, "structure_is_from": "the Materials Project"}], "energy_above_that_mixture_meV_per_atom": 38}, "repeats": [{"of": "relaxation and ground state", "report": ["VASP relaxed Ti₃IrPd₂ again in r²SCAN, from our DFT code's structure but with its own starting spins, with VASP's own PAW files and energies of the elements. Our DFT code's values are in brackets.", "It has space group P4/mmm, with a = 2.866 Å (2.868 Å), c = 11.186 Å (11.171 Å), and no atom shifted by more than 0.001 Å within the cell.", "Formation energy: −0.683 eV per atom (−0.677).", "Volume: 15.31 Å³ per atom (15.31).", "Gap: 0.00 eV (0.00).", "Net moment: 0.00 μB per formula unit (0.00).", "Largest site moment: 0.69 μB (0.69).", "Magnetism: undecided, since the lowest states are too close to rank with confidence. One has a net moment of 1.0 μB per formula unit, and the results here are for another, which is antiferromagnetic, with no net moment. Spins are parallel out to 2.87 Å, and opposed in all of the Ti2–Ti2 pairs at 3.53 Å and in all of the Ti1–Ti2 pairs at 3.83 Å. The spins form alternating (001) layers, 3.5 to 3.8 Å apart. The moments within atomic spheres, whose radii are about 0.4 of each atom's shortest bond and so grow with it, are Ti1 ±0.69, Ti2 ±0.43 μB.", "This is the lowest state found from 14 collinear starts. On the structure relaxed from parallel spins, rougher runs with fewer k-points give the states these energies in meV per Ti, by the share of pairs that are opposed: this order (none of Ti1–Ti1 at 2.87 Å, all of Ti2–Ti2 at 3.52 Å and all of Ti1–Ti2 at 3.83 Å), −10.0; none of Ti1–Ti1 at 2.87 Å, all of Ti2–Ti2 at 3.52 Å and half of Ti1–Ti2 at 3.83 Å, −7.9; none of Ti1–Ti1 at 2.87 Å, all of Ti2–Ti2 at 3.52 Å and none of Ti1–Ti2 at 3.83 Å, −7.4; parallel, 0. With each relaxed and with the full k-points, this state lies 9.9 meV per Ti below parallel spins. The list leaves out further states, from −1.5 up."], "run_times": {"this_calculation": ["The learned potential PET-OMat, finite-difference Hessian to precondition DFT's relaxation, 3 runs: from 8 s (12 atoms) to 10 s (6 atoms) on 4 vCPUs, summing to 28 s."]}}], "notes_on_the_results": {"notes": ["The magnetic order is undecided, since the lowest states are too close to rank with confidence."]}, "run_times": {"relaxation_and_ground_state": ["The learned potential PET-MAD, first guess at the structure, which DFT may not use (6 atoms): 11 s on 4 vCPUs (AMD EPYC).", "Our DFT code, r²SCAN single point, 12 runs: from 7 s (6 atoms, 484 k-points, light settings) to 37 s (6 atoms, 1,152 k-points, spin-polarised) on 4 vCPUs (AMD EPYC), summing to 3.9 min.", "Our DFT code, r²SCAN single point, 5 runs (12 atoms, spin-polarised): from 15 s (256 k-points, light settings) to 20 s (576 k-points) on 16 vCPUs (AMD EPYC), summing to 89 s.", "Our DFT code, r²SCAN relaxation, 3 runs (6 atoms, spin-polarised): from 11 s (392 k-points, 6 steps) to 15 s (1,152 k-points, 4 steps) on 16 vCPUs (AMD EPYC), summing to 38 s.", "Our DFT code, r²SCAN single point, 4 runs (12 atoms, 256 k-points, spin-polarised, light settings): 45 to 60 s each on 4 vCPUs (AMD EPYC), summing to 3.6 min.", "Our DFT code, r²SCAN single point with band energies (12 atoms, 576 k-points, bands at 126 k-points, spin-polarised): 31 s on 16 vCPUs (AMD EPYC).", "Our DFT code, r²SCAN single point with density of states (12 atoms, 98 k-points, 784-point k-mesh for the density of states, spin-polarised): 9 s on 16 vCPUs (AMD EPYC).", "Our DFT code, r²SCAN+SOC single point with density of states (12 atoms, 98 k-points, 784-point k-mesh for the density of states): 43 s on 16 vCPUs (AMD EPYC).", "Together these used 87 vCPU-minutes."]}}